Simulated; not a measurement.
{"formula": "Cs2OsH7", "space_group": "C2/c", "property": "effective masses", "method": {"name": "r²SCAN without spin–orbit coupling or phonons, as the bare bands' conductivity masses, averaged over each edge's carriers at 300 K", "program": "The DFT code and BoltzTraP2 26.3.1"}, "notes": ["A carrier's mass is the harmonic mean over directions.", "The distance to the next band is the least at one k-point, among the states within 0.1 eV of the edge.", "The masses are averaged over magnetic domains.", "Spin–orbit coupling on its heavy atoms can change the masses markedly.", "The moments are held in their order, which a real crystal may have lost at 300 K. Another order, even of nearly the same energy, can halve or double a heavy mass.", "The remaining notes are on the crystal's structure and ground state.", "r²SCAN can choose the wrong magnetic order, or give one to a crystal that really has none."], "caution": "Some of these results are doubtful; see the notes after them.", "values": {"electron_mass_mₑ": 17, "electron_masses_by_direction_mₑ": {"at 13° from a": 9.0, "at 13° from the normal to the ab plane": 21, "along b": 44}, "electron_density_of_states_mass_mₑ": 10, "effective_density_of_conduction_states_at_300_K_per_cm3": 8.1e+20, "distance_to_the_next_conduction_band_of_its_spin_eV": 0.0, "hole_mass_mₑ": 33, "hole_masses_by_direction_mₑ": {"at 6° from [10−1]": 23, "along b": 39, "at 12° from [101]": 47}, "hole_density_of_states_mass_mₑ": 13, "effective_density_of_valence_states_at_300_K_per_cm3": 1.2e+21, "distance_to_the_next_valence_band_of_its_spin_eV": 0.03}, "structure": {"cell": {"a": 14.153, "b": 5.653, "c": 11.006, "beta": 127.94}, "sites": [["Cs", "8f", 0.159, 0.0208, 0.0662], ["Os", "4e", 0, 0.5261, 0.25], ["H", "4e", 0, 0.2342, 0.25], ["H", "8f", 0.0682, 0.4272, 0.18], ["H", "8f", 0.0718, 0.2387, 0.745], ["H", "8f", 0.1228, 0.4401, 0.4202]], "relaxed_in": "r²SCAN", "starting_structure": "a calculated one from the Alexandria database"}, "ground_state": {"method": "r²SCAN", "program": "dft", "energy_above_hull_meV_per_atom": 53, "magnetic_order": "antiferromagnetic"}, "notes_on_the_results": {"notes": ["The gap of these bands, 1.18 eV, is well under HSE06's, 2.20, so their edges may be other states than the real ones, or have other shapes.", "The magnetic cell is twice as large as the crystal's primitive cell. That folds the bands, so the next band can be the same one, brought from another wavevector.", "The remaining notes are on the crystal's structure and ground state.", "Where a spin is spread over several atoms, as here, the gap in r²SCAN was typically about half of HSE06's in our tests."], "on_the_method": {"known_error": "We have no test on magnets or on bands as narrow as its electrons' and holes', whose masses depend strongly on the functional, and whose real carriers often hop as small polarons."}}, "run_times": {"this_property": ["r²SCAN single point with band energies, 5 runs (40 atoms, 72 k-points, spin-polarised): from 35 s (bands at 1 k-point) to 5.6 min (bands at 320 k-points) on 16 vCPUs (Intel Xeon), summing to 12 min.", "BoltzTraP2, band interpolation and Boltzmann transport (40 atoms, 16 bands, 198 irreducible k-points): 4 s on 4 vCPUs (AMD EPYC).", "Together these used 3.1 vCPU-hours."]}}